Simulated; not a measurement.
{"formula": "Mn3FeAsP3", "space_group": "Pm", "property": "Bader charges", "method": {"name": "r²SCAN, with Bader's analysis of the density", "program": "our DFT code", "known_error": "In our tests on over 100 crystals, our DFT code's and VASP's mean charges of an element differed by 0.01 e in the median, and by about 0.3 e at most, in perchlorates, where our DFT code's match a calculation with all the electrons."}, "notes": ["Sites are numbered by element in the order of the structure's list, and are given only where an element's atoms differ by 0.05 e or more.", "A Bader charge is not an oxidation state: in a salt it's usually smaller, and in an alloy it also counts how the atoms share the space.", "Our own script averages the atoms' charges, and gives any maximum of the density on a bond between two like atoms of a non-metal or metalloid to those atoms.", "Electrons between the atoms, as in an electride, count as an atom's unless the density has a maximum there.", "The remaining notes are on the crystal's structure and ground state.", "r²SCAN puts the magnetic metals Cr, Fe and Co too low in energy beside many of their compounds, so one that has been made can seem unstable, most of all where that element is among its competing phases.", "r²SCAN can give a metal moments that are too large, or that the real one lacks, and can choose the wrong order."], "values": {"mean_charges_e": {"Mn": 0.73, "Fe": 0.43, "As": -0.49, "P": -0.71}, "charges_of_unlike_sites_e": {"P1": -0.67, "P2": -0.74, "P3": -0.73}, "mean_basin_volumes_Å3": {"Mn": 9.8, "Fe": 10.1, "As": 16.7, "P": 15.7}}, "structure": {"cell": {"a": 5.326, "b": 3.256, "c": 5.945, "beta": 89.77}, "sites": [["Mn", "1a", 0, 0, 0], ["Mn", "1a", 0.4832, 0, 0.0902], ["Mn", "1b", 0.0025, 0.5, 0.617], ["Fe", "1b", 0.4895, 0.5, 0.5058], ["As", "1a", 0.7969, 0, 0.379], ["P", "1a", 0.3038, 0, 0.7237], ["P", "1b", 0.1943, 0.5, 0.2331], ["P", "1b", 0.6869, 0.5, 0.869]], "relaxed_in": "r²SCAN", "starting_structure": "a calculated one, made by putting other elements into a structure from the Materials Project or the Crystallography Open Database and relaxing it with the learned potential PET-OMat"}, "ground_state": {"method": "r²SCAN", "program": "our DFT code", "energy_above_hull_meV_per_atom": 64, "magnetic_order": "antiferromagnetic"}, "run_times": {"this_property": ["Our DFT code, r²SCAN single point with Bader charges (16 atoms, 440 k-points, spin-polarised): 76 s on 16 vCPUs (AMD EPYC)."]}}